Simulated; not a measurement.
{"formula": "Cs4RbAg3F12", "space_group": "I4/mmm", "property": "band gap", "method": {"name": "HSE06, without phonons or spin–orbit coupling", "program": "dft", "known_error": "In our tests HSE06 and r²SCAN disagreed on which magnets are half-metals, as on Co₂MnSi and Co₂FeSi, and we have no test of one spin's gap against measurement."}, "notes": ["HSE06 exaggerates a metal's splitting of the spins, and can make a half-metal of one that really has no such gap, or no moments.", "The calculation keeps the crystal's symmetry, so it could miss a gap that needs orbitals or charges to order, or atoms to pair.", "The remaining notes are on the crystal's structure and ground state.", "Without a U, r²SCAN can turn an insulating oxide or halide with moments into a metal.", "r²SCAN can give a metal moments that are too large, or that the real one lacks, and can choose the wrong order."], "caution": "The crystal's structure or ground state is in some doubt; see the notes after the results.", "values": {"band_gap_eV": 0.0, "gap_of_one_spin_eV": 2.22, "sizes_of_the_largest_moments_within_atomic_spheres_μB": {"Ag": 0.76, "F": 0.19}}, "structure": {"cell": {"a": 9.131, "c": 9.142}, "sites": [["Cs", "8f", 0.25, 0.25, 0.25], ["Rb", "2a", 0, 0, 0], ["Ag", "2b", 0, 0, 0.5], ["Ag", "4c", 0, 0.5, 0], ["F", "4d", 0, 0.5, 0.25], ["F", "4e", 0, 0, 0.2824], ["F", "8i", 0.2782, 0, 0], ["F", "8j", 0.2388, 0.5, 0]], "relaxed_in": "r²SCAN", "starting_structure": "a calculated one from the Alexandria database"}, "ground_state": {"method": "r²SCAN", "program": "dft", "energy_above_hull_meV_per_atom": 13, "band_gap_eV": 0.0, "magnetic_order": "ferrimagnetic", "kind_of_order_is_decided_in_this_method": false}, "notes_on_the_results": {"notes": ["The valence and conduction bands overlap, by at least 0.13 eV.", "It is a half-metal in HSE06: the majority spin has a gap of 2.22 eV, with the Fermi level about 0.8 eV above the gap's lower edge.", "In r²SCAN it is a half-metal too.", "The remaining notes are on the crystal's structure and ground state.", "The crystal's relaxation began in space group Im-3m with 20 atoms in the primitive cell, and didn't keep that symmetry.", "The magnetic order is undecided, since the lowest states are too close to rank with confidence.", "Against the structure on which the magnetic orders were first compared, the lowest one's relaxation shifts atoms by up to 0.10 Å."]}, "run_times": {"this_property": ["HSE06 single point with band energies (20 atoms, 45 k-points, bands at 6 k-points, spin-polarised): 82 s on 16 vCPUs (Intel Xeon).", "HSE06 single point with band energies (20 atoms, 45 k-points, bands at 6 k-points, spin-polarised): 75 s on 32 vCPUs (Intel Xeon).", "PBEsol+U single point, 2 runs (20 atoms, 2×2×2 k-mesh, spin-polarised): 13 to 18 s each on 4 vCPUs (Intel Xeon).", "PBEsol+U search for the lowest filling of the orbitals (20 atoms, 2×2×2 k-mesh, spin-polarised, light settings): 21 s on 4 vCPUs (Intel Xeon).", "Together these used 65 vCPU-minutes."]}}